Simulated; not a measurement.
{"formula": "La2Au4Ga3Bi", "space_group": "P-4m2", "property": "Mössbauer parameters", "of": {"nucleus": "197Au"}, "method": {"name": "r²SCAN", "program": "dft", "known_error": "Those of linear gold(I) were 11 to 38% too small, and those of square-planar gold(III) up to 1.9 mm/s off, most of all where the measured one is near zero."}, "notes": ["Spin–orbit coupling is left out, which can move the gradients at and beside Au and Bi. In our tests it moved some heavy elements' by next to nothing, and Bi's in Bi₂Se₃ by over half.", "The line was fitted to shifts from −1.47 to +2.45 mm/s, so one outside that range may be further off."], "values": {"sites": {"Au1": {"isomer_shift_mm_per_s": null, "quadrupole_splitting_mm_per_s": -0.99, "Vzz_1e21_V_per_m2": -9.36, "asymmetry": 0, "Vzz_axis": "along c"}, "Au2": {"isomer_shift_mm_per_s": null, "quadrupole_splitting_mm_per_s": -0.95, "Vzz_1e21_V_per_m2": -8.98, "asymmetry": 0, "Vzz_axis": "along c"}, "Au3": {"isomer_shift_mm_per_s": null, "quadrupole_splitting_mm_per_s": -1.05, "Vzz_1e21_V_per_m2": -9.14, "asymmetry": 0.72, "Vzz_axis": "along c (towards a neighbouring Ga)"}}}, "structure": {"cell": {"a": 4.475, "c": 11.209}, "sites": [["La", "2g", 0, 0.5, 0.2312], ["Au", "1a", 0, 0, 0], ["Au", "1b", 0.5, 0.5, 0], ["Au", "2g", 0, 0.5, 0.659], ["Ga", "1c", 0.5, 0.5, 0.5], ["Ga", "2g", 0, 0.5, 0.8809], ["Bi", "1d", 0, 0, 0.5]], "relaxed_in": "r²SCAN", "starting_structure": "a calculated one from the Alexandria database"}, "ground_state": {"method": "r²SCAN", "program": "dft", "energy_above_hull_meV_per_atom": 67, "magnetic_order": "none"}, "notes_on_the_results": {"notes": ["The parameters are for atoms at rest. Velocities are for the γ ray of 77.3 keV. The splitting has the sign of eQVzz, for the ground level's tabulated quadrupole moment Q of +547 mb (Stone, IAEA, INDC(NDS)-0833, 2021). A site's number counts its element's sites in the structure's order.", "At Au1 the isomer shift comes out as +3.31 mm/s.", "At Au2 the isomer shift comes out as +3.28 mm/s.", "At Au3 the isomer shift comes out as +4.14 mm/s.", "By Löwdin's projections in the DFT code, Au1's d orbitals hold 9.58 electrons, and dxy + dx²−y² − (dxz + dyz)/2 − dz² is +0.02, with z along the axis of Vzz; Au2's d orbitals hold 9.58 electrons, and dxy + dx²−y² − (dxz + dyz)/2 − dz² is +0.02, with z along the axis of Vzz; Au3's d orbitals hold 9.60 electrons, and dxy + dx²−y² − (dxz + dyz)/2 − dz² is +0.03, with z along the axis of Vzz. These counts move charge from anions to cations, so they compare only between sites with like neighbours, and to about 0.03 electron. A positive imbalance makes Vzz more positive, but uneven p orbitals, which aren't counted, often outweigh it.", "The isomer shift is against a source in Pt, from the density at the nucleus by a straight line that is fitted to the measured shifts of 12 sites. It misses those by nearly a fifth of their range, so the shift isn't given as a value."]}, "run_times": {"this_property": ["r²SCAN single point with electric field gradients (10 atoms, 1,690 k-points): 5.1 min on 4 vCPUs (Intel Xeon).", "r²SCAN single point with electric field gradients on a coarser k-mesh as a check (10 atoms, 784 k-points): 44 s on 4 vCPUs (Intel Xeon).", "r²SCAN single point (10 atoms, 384 k-points): 44 s on 4 vCPUs (AMD EPYC).", "Together these used 26 vCPU-minutes."]}}